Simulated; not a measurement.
{"formula": "TmAcNpO6", "space_group": "P-31c", "property": "refractive index and optical absorption", "method": {"name": "r²SCAN by independent particles, moved to HSE06's gap, without excitons, local fields, phonons or spin–orbit coupling", "program": "our DFT code", "known_error": "We have no test on magnets or with 4f electrons held in the core, and in our tests on 54 other crystals with direct gaps over 1.2 eV, it missed the refractive index measured below the gap by 3% on average."}, "notes": ["Spin–orbit coupling, which is left out, splits a partly filled f shell, and may change the gap and this spectrum markedly.", "The onsets share the error of HSE06's gap. We have no test on such magnets, and in our tests on four magnetic dioxides of actinides HSE06 missed the measured gap by 0.3 eV on average.", "The remaining notes are on the crystal's structure and ground state.", "Tm is calculated as trivalent, with its 4f electrons held in the core, so their moment and levels are left out. Its PAW file is pslibrary's, regenerated with an added f projector that was set by agreement with VASP.", "Tm's empty 4f level may really lie below the conduction band, and narrow the gap.", "A partly filled 5f shell has several states in r²SCAN, and a calculation can end in one that is up to 0.1 eV per atom above the lowest, with another gap and another ranking of the magnetic orders.", "The ground state's moments on neptunium are the spins alone, without the orbital moments that spin–orbit coupling brings. The real moments on neptunium, and their order, may be quite different, or they may vanish.", "r²SCAN puts the filled 5f levels of neptunium too high and the empty ones too low, so the real gap may be much wider than r²SCAN's, as it was by 1.5 to 2 eV in our tests of three dioxides.", "With spin–orbit coupling a gap in r²SCAN is usually too narrow, so it needn't be nearer the real one than the gap without.", "The ground state's values with spin–orbit coupling are our DFT code's without it, plus the changes that VASP finds in r²SCAN, since our DFT code can't add it with our PAW files that hold 4f electrons in the core.", "r²SCAN can choose the wrong magnetic order, or give one to a crystal that really has none."], "caution": "Some of these results are doubtful; see the notes after them.", "structure": {"cell": {"a": 5.734, "c": 10.34}, "sites": [["Tm", "2c", "1/3", "2/3", 0.25], ["Ac", "2b", 0, 0, 0], ["Np", "2d", "2/3", "1/3", 0.25], ["O", "12i", 0.0195, 0.3732, 0.6426]], "relaxed_in": "r²SCAN", "starting_structure": "a calculated one from the Alexandria database"}, "values": {"refractive_index_at_long_wavelengths": 1.97, "electronic_permittivity": 3.87, "refractive_index_at_589_nm": 2.01, "refractive_index_at_589_nm_by_polarisation": {"across c": 2.05, "along c": 1.93}, "birefringence_at_long_wavelengths": 0.105, "birefringence_at_589_nm": 0.114, "abbe_number": 31, "onset_of_direct_absorption_at_1_per_μm_eV": 3.97, "onset_above_band_gap_eV": 0.04, "onset_of_direct_absorption_at_10_per_μm_eV": 4.91, "direct_absorption_at_589_nm_per_μm": 0, "efficiency_of_an_ideal_solar_cell_0.5_μm_thick_by_direct_absorption_percent": 0.0}, "ground_state": {"method": "r²SCAN", "program": "our DFT code", "energy_above_hull_meV_per_atom": 0, "magnetic_order_without_4f_moments": "ferromagnetic", "kind_of_order_is_decided_in_this_method": false}, "notes_on_the_results": {"notes": ["Every transition is moved up by 1.75 eV, which makes the least direct gap 3.95 eV, as in HSE06. The band gap in HSE06 is 3.93 eV, and without phonons nothing is absorbed between the two.", "The transition across r²SCAN's least direct gap, at Γ, is weak: its Kane energy 2|p|²/m is 0.03 eV, as a mean over polarisations (0.00 across c and 0.07 along c). That is summed over the 3 transitions within about 0.03 eV of the lowest. The first transition at that point whose mean Kane energy is 1 eV or more lies 1.58 eV higher.", "Some polarisation reaches 1 per μm at 3.95 eV, but from 4.08 to 4.71 eV none does, and only at 4.78 eV do they all. By axis, it is first reached at 4.78 eV across c and 3.95 eV along c. In between, the strongest absorption falls back to 0.00 per μm, at 4.25 eV.", "Up to 11 eV, the mean ε₂, smoothed by 0.1 eV, has peaks of 3.1 at 5.5 eV, 3.6 at 7.3 eV and 4.1 at 8.2 eV.", "In a magnet one shift for all transitions is crude, and those within an ion's own shell, which colour many such crystals, are missing. With Np, spin–orbit coupling could lower the edge by anything from almost nothing to about 1.2 eV, and no value from this spectrum is corrected for that. If p, d or f levels of Np form a band edge, spin–orbit coupling mixes them, which can brighten a weak or forbidden transition, though not one that parity forbids, and can shrink the spread between polarisations. The 4f electrons of Tm are held in the core, so every transition from or to them is missing, and the real crystal can absorb light below these onsets. r²SCAN misplaces the f levels of Np, so the transitions from or to them are unreliable.", "A weaker band lies below the main absorption, and the onset at 1 per μm may be either's.", "The remaining notes are on the crystal's structure and ground state.", "The magnetic order is undecided, since the lowest states are too close to rank with confidence.", "The ground state's band edges weren't searched for again with spin–orbit coupling, so its gap with that may be too wide."]}, "run_times": {"this_property": ["Our DFT code, HSE06 single point with band energies, 2 runs (18 atoms, 32 k-points, bands at 1 k-point, spin-polarised): 1.8 to 2.6 min each on 32 vCPUs.", "Our DFT code, PBEsol+U single point, 2 runs (18 atoms, 12 k-points, spin-polarised): 7 to 9 s each on 4 vCPUs (AMD EPYC).", "Our DFT code, PBEsol+U search for the lowest filling of the orbitals (18 atoms, 12 k-points, spin-polarised, light settings): 87 s on 4 vCPUs (AMD EPYC).", "Our DFT code, r²SCAN single point with independent-particle optics, 2 runs (18 atoms, 196 k-points, spin-polarised): 53 s (1 k-point for the optics, 86 empty bands) and 12 min (119 empty bands, k·p interpolation between the k-points) on 16 vCPUs (Intel Xeon).", "Together these used 5.8 vCPU-hours."]}}